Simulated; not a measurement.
{"formula": "CuZnF6", "space_group": "R-3", "property": "orbital make-up of the electronic states", "method": {"name": "r²SCAN, with Löwdin's projections of the states", "program": "our DFT code", "known_error": "In our tests on 61 crystals, our DFT code and VASP agreed within 0.05 eV on a centre and 1 point on a share nine times in ten, but another choice of orbitals often changes a share by 10 to 60% of itself, and typically moves a centre by 0.1 eV, or by 0.3 for an early metal's d and 0.7 for a metal's p."}, "notes": ["Our DFT code projects the states on free atoms' orbitals, made orthogonal by Löwdin's method, and our own script averages over energy, so counts and shares are approximate.", "A shell's centre is the mean energy of the middle 80% of its filled states, over all its element's atoms, and its marks are the means around their 10% and 90% points. Its count includes its share of the bonds, so a formally empty shell has one too.", "What a shell has below the lowest energy that is counted, as in the 2s bands of N, O and F, is left out, so its count can be short.", "In our tests against measurement (in arXiv:1505.05245 and arXiv:2007.11150), r²SCAN put the d states of Zn and Cd 1.6 to 3.2 eV too high.", "Energies are from the Fermi level, and states are counted down to −12 eV, or −17 for Zn 3d. A shell may have gaps between its marks, so its centre is a mean and needn't be a level. Weight in a distant band can pull a mark far out, and the centre too.", "Densities of states are of both spins, and are converged to about 5%, except beside narrow peaks and in dips. Those at the Fermi level are averaged over about 0.1 eV, so beside a steep edge they take in its tail.", "The rest of the states lies in shells that aren't named, such as most elements' outer s, or in no orbital, as between the atoms. Most metals' empty p shells aren't projected on, so their neighbours' counts and shares take in part of that weight.", "The remaining notes are on the crystal's structure and ground state.", "Without a U, r²SCAN can turn an insulating oxide or halide with moments into a metal.", "r²SCAN can give a metal moments that are too large, or that the real one lacks, and can choose the wrong order."], "caution": "The crystal's structure or ground state is in some doubt; see the notes after the results.", "structure": {"cell": {"a": 4.955, "c": 13.111}, "sites": [["Cu", "3a", 0, 0, 0], ["Zn", "3b", 0, 0, 0.5], ["F", "18f", 0.0121, 0.3862, 0.7477]], "relaxed_in": "r²SCAN", "starting_structure": "a calculated one from the Alexandria database"}, "values": {"filled_shells": {"Cu 3d": {"electrons_per_atom": 8.6, "centre_eV": -3.92, "lower_mark_eV": -6.0, "upper_mark_eV": -1.2}, "Zn 3d": {"electrons_per_atom": 9.8, "centre_eV": -4.04, "lower_mark_eV": -5.6, "upper_mark_eV": -1.6}, "F 2p": {"electrons_per_atom": 5.6, "centre_eV": -2.36, "lower_mark_eV": -5.3, "upper_mark_eV": -0.8}}, "states_at_the_fermi_level_per_eV_per_atom": 0.25, "mean_states_per_eV_per_atom_in_ranges_from_the_fermi_level": {"−1.5 to 0 eV": 1.24, "−0.3 to 0 eV": 0.32, "0 to 0.3 eV": 0.24, "0 to 1.5 eV": 0.22}, "shares_at_the_fermi_level_percent": {"F 2p": 65, "Cu 3d": 21, "Zn 3d": 12, "the rest": 2}, "states_at_the_fermi_level_per_eV_per_atom_of_its_element": {"Cu 3d": 0.43, "Zn 3d": 0.23, "F 2p": 0.22}}, "ground_state": {"method": "r²SCAN", "program": "our DFT code", "energy_above_hull_meV_per_atom": 33, "magnetic_order": "ferromagnetic"}, "notes_on_the_results": {"notes": ["Within 1.5 eV of the Fermi level the density of states, per eV and atom and averaged over about 0.1 eV, is highest (2.15) at −1.25 eV. It stays above half of that from −2.18 to −0.63 eV, which reaches beyond those 1.5 eV. Unaveraged, it is under 0.002, as in a gap or a very light band, from about +0.57 to +0.97 eV.", "The remaining notes are on the crystal's structure and ground state.", "The Cu ions lie on a symmetry axis and, by a rough count from the net moment, may have their d level partly filled, and no run started from a Jahn–Teller distortion that alternates from ion to ion. So r²SCAN could have missed a gap that needs such a distortion, or an order of the orbitals or charges."]}, "run_times": {"this_property": ["Our DFT code, r²SCAN single point with density of states (8 atoms, 9×9×9 k-mesh, 16×16×16 k-mesh for the density of states, spin-polarised): 37 s on 16 vCPUs (AMD EPYC)."]}}